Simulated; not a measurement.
{"formula": "SrPd9Ga3", "space_group": "C2/m", "property": "relaxed structure and formation energy", "method": {"name": "r²SCAN", "program": "dft", "known_error": "On alloys and other crystals with few anions or none in our tests, it missed measured formation enthalpies by 0.05 eV per atom and volumes by 1.5% on average. Its competing phases and elements may have used any of our builds. Put on one zero, their energies agreed within 0.13 meV per atom in nine of ten, but about one magnetic run in fifty ended in another state."}, "notes": ["A learned potential took the relaxation's first steps, and DFT finished it. No distortion of lower symmetry was looked for, except any that an order of spins or orbitals brings, so the crystal may be unstable against one.", "The hull is built from a list of measured and predicted phases of these elements, in the same method. Most of those were relaxed by a learned potential and then loosely by DFT, which in a few left the potential's cell as it was.", "In our tests the cohesive energies of 22 transition metals missed by 0.4 eV per atom on average, and a compound carries its elements' errors in proportion.", "The states at the Fermi level are averaged over about 0.1 eV.", "A label such as Pd1 counts that element's sites, in the structure's order.", "The formation energy is relative to fcc Sr (ferromagnetic in r²SCAN, unlike the real metal; the moments lower that metal by about 8 meV per Sr atom), fcc Pd (ferromagnetic in r²SCAN, unlike the real metal; the moments lower that metal by about 10 meV per Pd atom) and α-Ga.", "Our list of phases has no other structure of this formula, so none was compared."], "structure": {"cell": {"a": 5.287, "b": 12.907, "c": 6.583, "beta": 110.09}, "sites": [["Sr", "2a", 0, 0, 0], ["Pd", "2c", 0, 0, 0.5], ["Pd", "8j", 0.095, 0.387, 0.2241], ["Pd", "8j", 0.1442, 0.1794, 0.3348], ["Ga", "2d", 0, 0.5, 0.5], ["Ga", "4e", 0.25, 0.25, 0]], "relaxed_in": "r²SCAN", "before_relaxation": {"source": "a calculated one from the Alexandria database", "space_group": "C2/m", "cell": {"a": 5.333, "b": 13.02, "c": 6.655, "beta": 110.07}, "sites": [["Sr", "2a", 0, 0, 0], ["Pd", "2c", 0, 0, 0.5], ["Pd", "8j", 0.0956, 0.3872, 0.2229], ["Pd", "8j", 0.1468, 0.1791, 0.3357], ["Ga", "2d", 0, 0.5, 0.5], ["Ga", "4e", 0.25, 0.25, 0]]}}, "values": {"formation_energy_eV_per_atom": -0.563, "energy_above_hull_meV_per_atom": 49, "cohesive_energy_eV_per_atom": 4.2, "band_gap_eV": 0.0, "states_at_fermi_level_per_eV_per_atom": 0.38, "unenhanced_sommerfeld_coefficient_mJ_per_K2_per_mol_of_atoms": 0.91, "density_g_per_cm3": 9.88, "volume_Å3_per_atom": 16.23, "magnetic_order": "none", "dimensions_of_bonding": 3, "is_polar": false, "nearest_neighbours_Å": {"Pd–Ga": 2.51, "Sr–Pd": 3.11}, "neighbours": {"Sr": "14 Pd at 3.11 to 3.33 Å and 6 Ga (2 at 3.44 and 4 at 3.49 Å)", "Pd1": "2 Ga at 2.64 Å, 8 Pd (4 at 2.71 and 4 at 2.77 Å) and 2 Sr at 3.29 Å [icosahedron]", "Pd2": "3 Ga (1 at 2.51, 1 at 2.60 and 1 at 2.61 Å), 7 Pd at 2.71 to 2.92 Å and 2 Sr at 3.32 and 3.33 Å [distorted icosahedron]", "Pd3": "3 Ga (2 at 2.62 and 1 at 2.95 Å), 9 Pd at 2.76 to 3.21 Å and 1 Sr at 3.11 Å", "Ga1": "10 Pd (4 at 2.51, 2 at 2.64 and 4 at 2.95 Å) and 2 Sr at 3.44 Å [distorted icosahedron]", "Ga2": "8 Pd (2 at 2.60, 2 at 2.61 and 4 at 2.62 Å), 2 Ga at 2.64 Å and 2 Sr at 3.49 Å [icosahedron]"}, "lowest_mixture_of_other_formulas": [{"formula": "Pd2Ga", "space_group": "Pnma", "share_of_atoms": 0.692, "formation_energy_eV_per_atom": -0.645, "structure_is_from": "the Materials Project"}, {"formula": "SrPd3", "space_group": "R-3m", "share_of_atoms": 0.308, "formation_energy_eV_per_atom": -0.54, "structure_is_from": "Alexandria"}], "energy_above_that_mixture_meV_per_atom": 49}, "notes_on_the_results": {"notes": ["No lower state came from starting with parallel spins."]}, "run_times": {"relaxation_and_ground_state": ["The learned potential PET-MAD, first guess at the structure, which DFT may not use (13 atoms): 12 s on 4 vCPUs (AMD EPYC).", "r²SCAN single point, 2 runs (13 atoms): 28 s (48 k-points, spin-polarised) and 29 s (192 k-points, light settings) on 4 vCPUs (Intel Xeon).", "r²SCAN single point, 3 runs (13 atoms): from 16 s (192 k-points, spin-polarised, light settings) to 38 s (450 k-points) on 16 vCPUs (Intel Xeon), summing to 80 s.", "r²SCAN relaxation (13 atoms, 240 k-points, 7 steps): 42 s on 16 vCPUs (Intel Xeon).", "r²SCAN single point with band energies (13 atoms, 240 k-points, bands at 338 k-points): 20 s on 16 vCPUs (Intel Xeon).", "Together these used 42 vCPU-minutes."]}}